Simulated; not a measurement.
{"formula": "C8H12N6O3", "space_group": "P-1", "property": "refractive index and optical absorption", "method": {"name": "r²SCAN+rVV10 by independent particles, moved to HSE06's gap, without excitons, local fields, phonons or spin–orbit coupling", "program": "dft", "known_error": "In our tests on three crystals of molecules or rare-gas atoms the refractive index was 6 to 9% too high, partly because their relaxed cells are denser than the measured ones."}, "notes": ["Local fields, which are strong in a molecule or a molecular ion, would lower the index most along its bonds, and can halve the birefringence, though they hardly changed a carbonate's.", "The onsets rest on HSE06's gap, which is too narrow in such crystals, and leave out excitons, which lower a real edge and so take back much of that error, or reverse it. In our two tests, that gap lay 0.3 and 0.4 eV above the measured edge of absorption.", "Coordinates of k are in the reciprocal axes of the conventional cell.", "The remaining notes are on the crystal's structure and ground state.", "In a crystal of molecules, the gap in r²SCAN+rVV10 was typically 35 to 45% narrower than by G₀W₀ in our tests."], "structure": {"cell": {"a": 4.592, "b": 9.865, "c": 12.026, "alpha": 71.04, "beta": 82.65, "gamma": 77.85}, "sites": [["C", "2i", 0.0228, 0.2996, 0.4028], ["C", "2i", 0.0942, 0.721, 0.9305], ["C", "2i", 0.1557, 0.8746, 0.8555], ["C", "2i", 0.2399, 0.2076, 0.349], ["C", "2i", 0.2339, 0.5964, 0.8823], ["C", "2i", 0.3174, 0.8216, 0.0327], ["C", "2i", 0.4457, 0.2547, 0.2557], ["C", "2i", 0.4647, 0.9845, 0.6708], ["H", "2i", 0.0487, 0.0516, 0.1787], ["H", "2i", 0.1455, 0.2766, 0.0521], ["H", "2i", 0.0852, 0.5878, 0.8218], ["H", "2i", 0.1494, 0.8729, 0.4805], ["H", "2i", 0.2603, 0.4954, 0.9555], ["H", "2i", 0.2872, 0.7007, 0.4603], ["H", "2i", 0.3052, 0.5318, 0.3647], ["H", "2i", 0.3514, 0.4729, 0.1976], ["H", "2i", 0.3508, 0.0952, 0.6602], ["H", "2i", 0.3515, 0.465, 0.6368], ["H", "2i", 0.4444, 0.7363, 0.2023], ["H", "2i", 0.4563, 0.0912, 0.8843], ["O", "2i", 0.007, 0.4367, 0.3641], ["O", "2i", 0.2174, 0.6981, 0.0416], ["O", "2i", 0.4492, 0.5969, 0.3503], ["N", "2i", 0.1552, 0.763, 0.5072], ["N", "2i", 0.2883, 0.9253, 0.9332], ["N", "2i", 0.3007, 0.0567, 0.3916], ["N", "2i", 0.3644, 0.8678, 0.7538], ["N", "2i", 0.4389, 0.8222, 0.1265], ["N", "2i", 0.4713, 0.386, 0.1754]], "relaxed_in": "r²SCAN+rVV10", "starting_structure": "a measured one from the Crystallography Open Database"}, "values": {"refractive_index_at_long_wavelengths": 1.71, "electronic_permittivity": 2.93, "refractive_index_at_589_nm": 1.75, "refractive_index_at_589_nm_by_polarisation": {"at 37° from a": 1.61, "at 28° from b": 1.77, "at 48° from c": 1.85}, "birefringence_at_long_wavelengths": 0.216, "birefringence_at_589_nm": 0.249, "abbe_number": 27, "onset_of_direct_absorption_at_1_per_μm_eV": 4.37, "onset_above_band_gap_eV": 0.07, "onset_of_direct_absorption_at_10_per_μm_eV": 4.44, "direct_absorption_at_589_nm_per_μm": 0, "efficiency_of_an_ideal_solar_cell_0.5_μm_thick_by_direct_absorption_percent": 0.0}, "ground_state": {"method": "r²SCAN+rVV10", "program": "dft", "energy_above_hull_meV_per_atom": 154, "magnetic_order": "none"}, "notes_on_the_results": {"notes": ["Every transition is moved up by 0.83 eV, which makes the least direct gap 4.36 eV, as in HSE06. The band gap in HSE06 is 4.30 eV, and without phonons nothing is absorbed between the two.", "The transition across r²SCAN+rVV10's least direct gap, at the zone-boundary point k = (0, 0, 0.5), is forbidden or nearly so: its Kane energy 2|p|²/m is under 0.01 eV. The first transition at that point whose mean Kane energy is 1 eV or more lies 0.12 eV higher. But absorption is strong just above that gap, so the transition across the least direct gap doesn't describe the edge.", "Some polarisation reaches 1 per μm at 4.36 eV, and at 5.31 eV all of them do, a spread of 0.95 eV. The first polarisation lies at 40° from a and the last at 26° from c, 77° apart. In between, the strongest absorption falls back to 0.72 per μm, at 5.16 eV.", "Up to 11 eV, the mean ε₂, smoothed by 0.1 eV, has peaks of 2.6 at 4.7 eV, 1.9 at 5.5 eV, 2.5 at 7.0 eV and 1.6 at 8.5 eV."]}, "run_times": {"this_property": ["HSE06 single point with band energies (58 atoms, 12 k-points, bands at 4 k-points): 23 s on 16 vCPUs (AMD EPYC).", "r²SCAN+rVV10 single point with independent-particle optics (58 atoms, 36 k-points, 18-point k-mesh for the optics, 222 bands, k·p interpolation between the k-points): 42 s on 16 vCPUs (AMD EPYC).", "r²SCAN+rVV10 single point with independent-particle optics (58 atoms, 36 k-points, 1 k-point for the optics, 84 empty bands): 30 s on 16 vCPUs (AMD EPYC).", "Together these used 25 vCPU-minutes."]}}